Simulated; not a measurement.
{"formula": "Au3In2Sn2", "space_group": "C2/m", "property": "optical response and colour of a metal", "method": {"name": "r²SCAN", "program": "dft", "known_error": "In our tests on 21 metals, its reflectance near 633 nm missed the measured one by 4 percentage points in the median, but by 19 to 28 in copper, TiN and AuAl₂, and in an earlier test by 38 in VN."}, "notes": ["The spectrum is that of independent particles, without local fields or spin–orbit coupling. The free electrons' damping isn't calculated, but taken as 0.1 eV. The transitions between bands are smeared by 0.1 eV, and their lifetimes, which would smooth peaks and dips, are left out.", "A reflectance is a flat surface's at normal incidence, and the colour is that of its mirror reflection in daylight. They and ε are means over polarisations. The film is free-standing and has that mean ε, and the sunlight is AM1.5G. The sphere is far smaller than the wavelength, and a value for a range is a mean over photon energy. The dip is the lowest clear local minimum from 390 to 750 nm, and its place is only rough.", "r²SCAN puts the filled d bands of Au too high, so any transitions from them begin too low, in a true metal by some tenths of an eV.", "The lowest plasmon is taken as the first energy at which ε₁ rises through zero with an ε₂ under 2, or under 5 if that zero is sharp. The strongest peak of energy loss can lie far higher. Over 8 eV ε₁ often grazes zero, so the plasmon can be many eV wide, and another zero could have counted. Its energy hasn't been tested against measurement."], "structure": {"cell": {"a": 13.158, "b": 4.295, "c": 6.753, "beta": 118.8}, "sites": [["Au", "2a", 0, 0, 0], ["Au", "4i", 0.2529, 0, 0.2717], ["In", "4i", 0.1083, 0, 0.4818], ["Sn", "4i", 0.373, 0, 0.0342]], "relaxed_in": "r²SCAN", "starting_structure": "a calculated one from the Alexandria database"}, "values": {"unscreened_plasma_energy_of_free_electrons_eV": 6.61, "least_unscreened_plasma_energy_over_polarisations_eV": 5.22, "polarisation_of_plasmon_and_onset": "in the direction in which the crystal conducts best", "lowest_plasmon_eV": 11.5, "interband_onset_eV": null, "reflectance_percent": {"450 nm": 76, "550 nm": 73, "633 nm": 72, "650 nm": 71}, "permittivity_at_633_nm": {"ε1": -16, "ε2": 26}, "dip_in_reflectance": {"wavelength_nm": 700, "reflectance_percent": 70}, "interband_ε2": {"0.5 eV": 84, "0.75 eV": 67, "1 eV": 50, "1.25 eV": 32, "1.5 eV": 26, "2 eV": 25, "3 eV": 8.6, "5 eV": 3.3}, "plasmonic_quality_−ε1/ε2_at_633_nm": 0.62, "colour_CIELAB": {"L*": 89, "a*": 0, "b*": -2, "C*": 2}, "sunlight_absorbed_by_an_opaque_piece_percent": 24, "daylight_through_a_10_nm_film_percent": 16, "width_of_hyperbolic_range_eV": 0.0, "absorption_of_a_small_sphere_in_water_um2_per_um3": {"400 to 700 nm": 9.8, "700 to 1350 nm": 3.1}, "mean_interband_ε2_from_800_to_2500_nm": 50}, "ground_state": {"method": "r²SCAN", "program": "dft", "energy_above_hull_meV_per_atom": 60, "magnetic_order": "none"}, "notes_on_the_results": {"notes": ["The free electrons' plasma energy is 6.61 eV (7.3 along b, 7.1 at 24° from c and 5.2 at 53° from a). The plasmon is given for light polarised in the direction in which the crystal conducts best. With the transitions between bands, the lowest plasmon lies at 11.50 eV, where that polarisation's ε₁ rises through zero and ε₂, with the free electrons' part, is 1.0.", "For light polarised in the direction in which the crystal conducts best, the ε₂ of the transitions between bands is already over 1 at 0.3 eV, the lowest energy that is looked at, so no onset is given. A clear window, in which it stays under 1 just above the plasmon, is looked for only where the plasmon lies under 5 eV.", "At 633 nm, by axis, ε is −26 + 24i at 25° from c, −19 + 23i along b and −3.5 + 32i at 54° from a. Depending on the polarisation, the reflectance runs from 63 to 78%, a contrast of 15 points.", "The absorption of a small sphere of it in water has no strong, clear peak between 0.5 and 5 eV, but rises to 153 μm² per μm³ by 5 eV. The sphere's plasmon needs ε₁ near −3.5 and a small ε₂."]}, "run_times": {"this_property": ["r²SCAN single point with independent-particle optics (7 atoms, 384 k-points, 105 bands, k·p interpolation between the k-points): 2.3 min on 4 vCPUs (AMD EPYC)."]}}